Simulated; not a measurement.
{"formula": "ZnSb2O4", "space_group": "P4_2/mbc", "property": "refractive index and optical absorption", "method": {"name": "r²SCAN by independent particles, moved to HSE06's gap, without excitons, local fields, phonons or spin–orbit coupling", "program": "dft", "known_error": "In our tests on 54 crystals with direct gaps over 1.2 eV, it missed the refractive index measured below the gap by 3% on average, while Abbe numbers were about a quarter too high, and absorption near the edge was often only half the measured."}, "notes": ["If p, d or f levels of Sb form a band edge, spin–orbit coupling mixes them, which can brighten a weak or forbidden transition, though not one that parity forbids, and can shrink the spread between polarisations.", "The onsets share the error of HSE06's gap. In our tests on 31 oxides and halides of Zn, Cd, Ga, In, Ge, Sn or Sb, HSE06's gap was nearly always narrower than the measured one, by 0.55 eV on average.", "Coordinates of k are in the reciprocal axes of the conventional cell.", "The remaining notes are on the crystal's structure and ground state.", "The gap in r²SCAN is typically 20 to 30% too narrow, by our tests."], "caution": "The crystal's structure or ground state is in some doubt; see the notes after the results.", "structure": {"cell": {"a": 8.559, "c": 5.949}, "sites": [["Zn", "4d", 0, 0.5, 0.25], ["Sb", "8h", 0.1633, 0.1782, 0], ["O", "8g", 0.1806, 0.6806, 0.25], ["O", "8h", 0.138, 0.4043, 0]], "relaxed_in": "r²SCAN", "starting_structure": "a measured one from the Crystallography Open Database"}, "values": {"refractive_index_at_long_wavelengths": 2.1, "electronic_permittivity": 4.42, "refractive_index_at_589_nm": 2.18, "refractive_index_at_589_nm_by_polarisation": {"across c": 2.16, "along c": 2.22}, "birefringence_at_long_wavelengths": 0.046, "birefringence_at_589_nm": 0.056, "abbe_number": 19, "onset_of_direct_absorption_at_1_per_μm_eV": 3.75, "onset_above_band_gap_eV": 0.13, "onset_of_direct_absorption_at_10_per_μm_eV": 4.39, "direct_absorption_at_589_nm_per_μm": 0, "efficiency_of_an_ideal_solar_cell_0.5_μm_thick_by_direct_absorption_percent": 0.4}, "ground_state": {"method": "r²SCAN", "program": "dft", "energy_above_hull_meV_per_atom": 0, "magnetic_order": "none"}, "notes_on_the_results": {"notes": ["Every transition is moved up by 0.62 eV, which makes the least direct gap 3.66 eV, as in HSE06. The band gap in HSE06 is 3.63 eV, and without phonons nothing is absorbed between the two.", "The transition across r²SCAN's least direct gap, at a point near k = (0.25, 0.25, 0), is weak: its Kane energy 2|p|²/m is 0.05 eV, as a mean over polarisations (0.00 across c and 0.16 along c). The first transition at that point whose mean Kane energy is 1 eV or more lies 0.88 eV higher.", "Some polarisation reaches 1 per μm at 3.71 eV, and at 3.80 eV all of them do, a spread of 0.09 eV. By axis, it is first reached at 3.80 eV across c and 3.71 eV along c.", "Up to 11 eV, the mean ε₂, smoothed, has peaks of 6.5 at 5.3 eV, 5.9 at 5.9 eV and 4.5 at 8.0 eV.", "The remaining notes are on the crystal's structure and ground state.", "Learned potentials relaxed some other structures of this formula and put them higher, and DFT didn't calculate them, so one may still be lower."]}, "run_times": {"this_property": ["HSE06 single point with band energies (28 atoms, 16 k-points, bands at 2 k-points): 32 s on 16 vCPUs (AMD EPYC).", "r²SCAN single point with independent-particle optics, 2 runs (28 atoms, 54 k-points): 19 s (1 k-point for the optics, 46 empty bands) and 10 min (90 empty bands) on 4 vCPUs (AMD EPYC).", "Together these used 50 vCPU-minutes."]}}